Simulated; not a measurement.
{"formula": "TaB", "space_group": "Cmcm", "property": "surface energy and work function", "of": {"face": "(0 1 0)", "termination": "B, with Ta at 0.74 Å beneath it as cut"}, "method": {"name": "r²SCAN on a slab", "program": "dft", "known_error": "In our r²SCAN tests, work functions were 0.2 eV too low on average and up to 0.7 (37 faces of 16 crystals), and five elements' mean surface energies within 21% of measurement; compounds' are untested."}, "notes": ["The surface stress is rough: in our test on one face of a metal, it went from 0.8 to 1.9 N/m with the mesh and the thickness.", "The cut breaks 38.7 Ta–B (2.42 Å), 19.3 B–B (1.89 Å) and 19.3 Ta–Ta (2.98 Å) bonds per nm², for the two new faces together.", "The slab is bare and stoichiometric. A learned potential (PET-OMat) chose its cut and starting positions, from which r²SCAN relaxed it. A reconstruction may have been missed, and no other thickness was tried.", "The values leave out spin–orbit coupling."], "values": {"surface_energy_J_per_m2": 3.39, "work_function_eV": 4.82, "tensile_surface_stress_averaged_over_directions_N_per_m": 3.1, "outer_atoms_move_out_from_slab_middle_A": {"B": -0.24}}, "measured": ["Measured on TaB (Cmcm): work function 2.9 eV."], "structure": {"cell": {"a": 3.279, "b": 8.683, "c": 3.155}, "sites": [["Ta", "4c", 0, 0.1455, 0.25], ["B", "4c", 0, 0.44, 0.25]], "relaxed_in": "r²SCAN", "starting_structure": "a measured one from the Crystallography Open Database", "slab": {"atoms": 16, "thickness_A": 17.4, "surface_cell": {"a": 3.16, "b": 3.28, "gamma": 90.0}}}, "ground_state": {"method": "r²SCAN", "program": "dft", "energy_above_hull_meV_per_atom": 0, "magnetic_order": "none"}, "notes_on_the_results": {"notes": ["Another cut of this face gives 4.1 J/m²."]}, "run_times": {"this_property": ["The learned potential PET-OMat, first guess at the structure, which DFT may not use (4 atoms): 11 s on 4 vCPUs (AMD EPYC).", "The learned potential PET-OMat, screening and relaxations of candidate slabs, 4 runs (at most 112 atoms): from 20 s (1 face) to 87 s (12 faces) on 16 vCPUs, summing to 2.7 min.", "r²SCAN relaxation in a fixed cell, 4 runs (cell with vacuum): from 17 s (16 atoms, 132 k-points, 4 steps) to 46 s (20 atoms, 96 k-points, 5 steps) on 16 vCPUs (AMD EPYC), summing to 1.9 min.", "r²SCAN single point, 4 runs (cell with vacuum): from 7 s (16 atoms, 306 k-points) to 16 s (20 atoms, 216 k-points) on 16 vCPUs (AMD EPYC), summing to 41 s.", "r²SCAN single point, 3 runs (4 atoms): from 11 s (6,069 k-points) to 20 s (4,752 k-points) on 4 vCPUs (AMD EPYC), summing to 44 s.", "Together these used 89 vCPU-minutes.", "These runs were for 4 cuts of its faces together."]}}